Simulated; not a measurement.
{"formula": "Na4NpTa3N8", "space_group": "R-3m", "property": "band gap", "method": {"name": "HSE06, without phonons or spin–orbit coupling", "program": "dft", "known_error": "We have no test on such magnets, and in our tests on four magnetic dioxides of actinides HSE06 missed the measured gap by 0.3 eV on average."}, "notes": ["Whether the gap is direct is left open, since the calculated cell is nearly 4 copies of a smaller one, whose bands it folds together.", "HSE06 with spin–orbit coupling isn't set up here for magnets.", "Spin–orbit coupling, which is left out, splits a partly filled f shell, and may change this gap markedly.", "The remaining notes are on the crystal's structure and ground state.", "A partly filled 5f shell has several states in r²SCAN, and a calculation can end in one that is up to 0.1 eV per atom above the lowest, with another gap and another ranking of the magnetic orders. In our tests, r²SCAN's volumes for metals with moments on uranium, plutonium or americium ran from 6% too small to 15% too large.", "The ground state's moments on neptunium are the spins alone, without the orbital moments that spin–orbit coupling brings. The real moments on neptunium, and their order, may be quite different, and in many such metals they vanish.", "r²SCAN can give a metal moments that are too large, or that the real one lacks, and can choose the wrong order."], "caution": "The crystal's structure or ground state is in some doubt; see the notes after the results.", "structure": {"cell": {"a": 6.401, "c": 16.92}, "sites": [["Na", "3a", 0, 0, 0], ["Na", "9e", 0.5, 0, 0], ["Np", "3b", 0, 0, 0.5], ["Ta", "9d", 0.5, 0, 0.5], ["N", "6c", 0, 0, 0.2311], ["N", "18h", 0.1611, 0.8389, 0.1029]], "relaxed_in": "r²SCAN", "starting_structure": "a calculated one from the Alexandria database"}, "values": {"band_gap_eV": 1.56, "gap_type": null, "least_direct_gap_eV": null, "band_gap_with_spin_orbit_eV": null}, "ground_state": {"method": "r²SCAN", "program": "dft", "energy_above_hull_meV_per_atom": 27, "band_gap_eV": 0.0, "band_gap_with_spin_orbit_eV": 0.0, "magnetic_order": "ferromagnetic", "kind_of_order_is_decided_in_this_method": false}, "notes_on_the_results": {"notes": ["The structure was relaxed as a metal's, since r²SCAN leaves it no gap.", "The remaining notes are on the crystal's structure and ground state.", "The magnetic order is undecided, since the lowest states are too close to rank with confidence.", "The ground state's Fermi level lies about 0.4 eV above a gap of about 0.8 eV, with 1 electron between them for every 16 atoms. DFT can miss strong correlation in the 5f bands of neptunium, so the real states at the Fermi level may be quite different."]}, "run_times": {"this_property": ["HSE06 single point with band energies, 2 runs (16 atoms, 75 k-points, bands at 9 k-points, spin-polarised): 13 to 24 min each on 16 vCPUs (Intel Xeon).", "PBEsol+U single point, 3 runs (16 atoms, 16 k-points, spin-polarised): 8 to 52 s each on 4 vCPUs (Intel Xeon), summing to 71 s.", "PBEsol+U search for the lowest filling of the orbitals (16 atoms, 16 k-points, spin-polarised, light settings): 58 s on 4 vCPUs (Intel Xeon).", "Together these used 10 vCPU-hours."]}}